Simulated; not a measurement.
{"formula": "LuAl3C3", "space_group": "P6_3/mmc", "property": "relaxed structure and formation energy", "method": {"name": "r²SCAN", "program": "dft", "known_error": "On alloys and other crystals with few anions or none in our tests, it missed measured formation enthalpies by 0.05 eV per atom and volumes by 1.5% on average. Its competing phases and elements may have used any of our builds. Put on one zero, their energies agreed within 0.13 meV per atom in nine of ten, but about one magnetic run in fifty ended in another state."}, "notes": ["A learned potential took the relaxation's first steps, and DFT finished it. No distortion of lower symmetry was looked for, except any that an order of spins or orbitals brings, so the crystal may be unstable against one.", "The hull is built from a list of measured and predicted phases of these elements, in the same method. Most of those were relaxed by a learned potential and then loosely by DFT, which in a few left the potential's cell as it was.", "A label such as Al1 counts that element's sites, in the structure's order.", "The formation energy is relative to hcp Lu (ferromagnetic in r²SCAN, unlike the real metal; the moments lower that metal by about 25 meV per Lu atom), fcc Al and graphite.", "Our list of phases has no other structure of this formula, so none was compared."], "caution": "Some of these results are doubtful; see the notes after them.", "structure": {"cell": {"a": 3.388, "c": 17.041}, "sites": [["Lu", "2a", 0, 0, 0], ["Al", "2c", "1/3", "2/3", 0.25], ["Al", "4f", "1/3", "2/3", 0.6323], ["C", "2d", "1/3", "2/3", 0.75], ["C", "4f", "1/3", "2/3", 0.0906]], "relaxed_in": "r²SCAN", "before_relaxation": {"source": "a calculated one from the Materials Project", "space_group": "P6_3/mmc", "cell": {"a": 3.382, "c": 17.051}, "sites": [["Lu", "2a", 0, 0, 0], ["Al", "2c", "1/3", "2/3", 0.25], ["Al", "4f", "1/3", "2/3", 0.6323], ["C", "2d", "1/3", "2/3", 0.75], ["C", "4f", "1/3", "2/3", 0.0902]]}}, "values": {"formation_energy_eV_per_atom": -0.471, "energy_above_hull_meV_per_atom": 0, "cohesive_energy_eV_per_atom": 5.89, "band_gap_eV": 0.28, "gap_is_direct": false, "least_direct_gap_eV": 1.48, "density_g_per_cm3": 5.73, "volume_Å3_per_atom": 12.1, "magnetic_order": "none", "dimensions_of_bonding": 3, "is_polar": false, "nearest_neighbours_Å": {"Al–C": 1.96, "Lu–C": 2.49}, "neighbours": {"Lu": "6 C at 2.49 Å, 6 Al at 2.98 Å and 6 Lu at 3.39 Å [LuC₆ octahedron, angles 86 to 94°]", "Al1": "5 C (3 at 1.96 and 2 at 2.72 Å) [AlC₃ trigonal plane]", "Al2": "4 C (1 at 2.01 and 3 at 2.08 Å), 3 Al at 2.80 Å and 3 Lu at 2.98 Å [AlC₄ tetrahedron]", "C1": "5 Al (3 at 1.96 and 2 at 2.01 Å)", "C2": "4 Al (3 at 2.08 and 1 at 2.72 Å) and 3 Lu at 2.49 Å"}, "lowest_mixture_of_other_formulas": [{"formula": "Al4C3", "space_group": "R-3m", "share_of_atoms": 0.5, "formation_energy_eV_per_atom": -0.22, "structure_is_from": "the Materials Project"}, {"formula": "Lu2Al2C3", "space_group": "R-3m", "share_of_atoms": 0.5, "formation_energy_eV_per_atom": -0.552, "structure_is_from": "our own calculations"}], "energy_above_that_mixture_meV_per_atom": -85}, "notes_on_the_results": {"notes": ["With a gap as narrow as this crystal's, r²SCAN can put the wrong valley lowest, as it does in Ge.", "Through its 6 C, Lu shares edges with 6 Lu and 6 Al, and corners with 12 Al. Through its 5 C, Al1 shares edges with 6 Al, and corners with 6 Lu and 6 Al (Al–C–Al 120°). Through its 4 C, Al2 shares edges with 3 Lu and 3 Al, and corners with 3 Lu and 7 Al (Al–C–Al 109 to 180°).", "The relaxed crystal is itself among the listed phases, one from the Materials Project, and the Materials Project or the COD lists a sample in its space group.", "No moments survive from a start with parallel spins.", "The band gap is indirect, from Γ to M. The least direct gap lies at M.", "In r²SCAN, a gap as narrow as this crystal's is often half the real one, or less."]}, "run_times": {"relaxation_and_ground_state": ["r²SCAN single point, 5 runs (14 atoms): from 7 s (363 k-points) to 16 s (576 k-points) on 4 vCPUs (AMD EPYC), summing to 55 s.", "r²SCAN relaxation (14 atoms, 162 k-points, 6 steps): 13 s on 4 vCPUs (AMD EPYC).", "r²SCAN single point with band energies (14 atoms, 162 k-points, bands at 97 k-points): 8 s on 16 vCPUs (AMD EPYC).", "r²SCAN single point with band energies (14 atoms, 162 k-points, bands at 8 k-points): 8 s on 4 vCPUs (AMD EPYC).", "Together these used 7.2 vCPU-minutes."]}}